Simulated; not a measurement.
{"formula": "Ti9Zn2Al", "space_group": "P4/mmm", "property": "Bader charges", "method": {"name": "r²SCAN, with Bader's analysis of the density", "program": "our DFT code", "known_error": "In our tests on over 100 crystals, our DFT code's and VASP's mean charges of an element differed by 0.01 e in the median, and by about 0.3 e at most, in perchlorates, where our DFT code's match a calculation with all the electrons."}, "notes": ["A Bader charge is not an oxidation state: in a salt it's usually smaller, and in an alloy it also counts how the atoms share the space.", "Our own script averages the atoms' charges, and gives any maximum of the density on a bond between two like atoms of a non-metal or metalloid to those atoms.", "Electrons between the atoms, as in an electride, count as an atom's unless the density has a maximum there."], "caution": "The crystal's structure or ground state is in some doubt; see the notes after the results.", "values": {"mean_charges_e": {"Ti": 0.51, "Zn": -1.59, "Al": -1.4}, "mean_basin_volumes_Å3": {"Ti": 14.4, "Zn": 21.6, "Al": 22.2}}, "structure": {"cell": {"a": 4.025, "c": 12.034}, "sites": [["Ti", "1a", 0, 0, 0], ["Ti", "2e", 0, 0.5, 0.5], ["Ti", "2g", 0, 0, 0.336], ["Ti", "4i", 0, 0.5, 0.1678], ["Zn", "2h", 0.5, 0.5, 0.3348], ["Al", "1c", 0.5, 0.5, 0]], "relaxed_in": "r²SCAN", "starting_structure": "a calculated one from the Alexandria database"}, "ground_state": {"method": "r²SCAN", "program": "our DFT code", "energy_above_hull_meV_per_atom": 24, "magnetic_order": "antiferromagnetic"}, "notes_on_the_results": {"notes": ["The remaining notes are on the crystal's structure and ground state.", "DFT often gives a metal weak moments that the real one lacks, so this one's may not be real."]}, "run_times": {"this_property": ["Our DFT code, r²SCAN single point with Bader charges (12 atoms, 432 k-points, spin-polarised): 70 s on 16 vCPUs (AMD EPYC)."]}}